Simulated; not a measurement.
{"formula": "SrAu2SnSe4", "space_group": "I222", "property": "Seebeck coefficient against doping and temperature", "of": {"carriers": "holes"}, "method": {"name": "Boltzmann equation at a constant relaxation time, on r²SCAN's bands with spin–orbit coupling and without rVV10", "program": "The DFT code and BoltzTraP2 26.3.1", "known_error": "In our tests on 18 doped crystals with gaps under 1 eV in r²SCAN, it missed 76 measured coefficients by 24 μV/K in the median, and nine in ten by under 100."}, "notes": ["BoltzTraP2 interpolated the bands from 163 k-points that symmetry leaves distinct, and misses further points near the edges by about 1 meV.", "Each mass is that of one parabolic band with as many holes and the same conductivity or Seebeck coefficient. Those are of the holes alone, and count the undoped crystal's own among them.", "The values without an axis are for grains of all orientations side by side.", "While one sign of carrier conducts, the coefficient depends on how the relaxation time changes with energy, and not on its length. The second set of values has scattering in proportion to the density of states, which in doped crystals missed measurements by more, nearly always falling short, and sometimes had the wrong sign.", "The highest power factor is sought among the dopings of 10¹⁷ to 10²¹ per cm³ that give the coefficient the carriers' own sign, and leave the Fermi level within 0.5 eV of the gap.", "Doping only moves the Fermi level in the static crystal's bands, which is crude at 10²¹ per cm³. Phonon drag and polarons are left out, and whether the crystal can be so doped or so heated isn't calculated."], "caution": "Some of these results are doubtful; see the notes after them.", "structure": {"cell": {"a": 6.806, "b": 7.849, "c": 8.288}, "sites": [["Sr", "2a", 0, 0, 0], ["Au", "4h", 0.5, 0.3105, 0], ["Sn", "2d", 0, 0.5, 0], ["Se", "8k", 0.2136, 0.3077, 0.1776]], "relaxed_in": "r²SCAN+rVV10", "starting_structure": "a calculated one, made by putting other elements into a structure from the Materials Project or the Crystallography Open Database and relaxing it with the learned potential PET-OMat"}, "values": {"net_doping_per_cm3": [1e+18, 1e+19, 1e+20, 1e+21], "seebeck_coefficient_microvolt_per_K": {"300 K": [456, 261, 93, 18], "600 K": [540, 343, 157, 35], "900 K": [503, 391, 200, 51]}, "seebeck_coefficient_with_scattering_by_density_of_states_microvolt_per_K": {"300 K": [412, 220, 65, -3], "600 K": [495, 299, 118, -4], "900 K": [475, 343, 154, 0]}, "seebeck_coefficient_by_axis_microvolt_per_K": {"a": {"300 K": [479, 284, 112, 26], "600 K": [570, 373, 184, 50], "900 K": [381, 421, 231, 71]}, "b": {"300 K": [449, 254, 88, 16], "600 K": [531, 334, 149, 32], "900 K": [502, 381, 191, 49]}, "c": {"300 K": [456, 261, 92, 16], "600 K": [539, 342, 155, 29], "900 K": [540, 388, 197, 42]}}, "conductivity_over_relaxation_time_1e18_per_ohm_m_s": {"300 K": [0.045, 0.45, 4.4, 31], "600 K": [0.044, 0.44, 4.3, 30], "900 K": [0.048, 0.41, 4.0, 27]}, "conductivity_over_relaxation_time_by_axis_1e18_per_ohm_m_s": {"a": {"300 K": [0.014, 0.14, 1.7, 21], "600 K": [0.017, 0.17, 1.8, 20], "900 K": [0.024, 0.18, 1.9, 19]}, "b": {"300 K": [0.047, 0.47, 4.3, 24], "600 K": [0.043, 0.42, 4.0, 23], "900 K": [0.044, 0.38, 3.6, 22]}, "c": {"300 K": [0.075, 0.75, 7.4, 48], "600 K": [0.072, 0.72, 7.0, 46], "900 K": [0.076, 0.67, 6.5, 42]}}, "undoped_seebeck_coefficient_microvolt_per_K": {"600 K": -13, "900 K": 111}, "undoped_seebeck_coefficient_with_scattering_by_density_of_states_microvolt_per_K": {"600 K": -65, "900 K": 185}, "undoped_seebeck_coefficient_by_axis_microvolt_per_K": {"a": {"600 K": -580, "900 K": -289}, "b": {"600 K": 38, "900 K": 153}, "c": {"600 K": 382, "900 K": 341}}, "undoped_conductivity_over_relaxation_time_1e18_per_ohm_m_s": {"600 K": 0.00061, "900 K": 0.022}, "undoped_conductivity_over_relaxation_time_by_axis_1e18_per_ohm_m_s": {"a": {"600 K": 0.00055, "900 K": 0.018}, "b": {"600 K": 0.00057, "900 K": 0.02}, "c": {"600 K": 0.00072, "900 K": 0.029}}, "undoped_carriers_of_each_sign_per_cm3": {"600 K": 7000000000000000.0, "900 K": 3.2e+17}, "fermi_level_below_the_valence_band_top_eV": {"300 K": [-0.07, -0.01, 0.1, 0.44], "600 K": [-0.2, -0.08, 0.08, 0.43], "900 K": [-0.34, -0.17, 0.04, 0.41]}, "conductivity_mass_in_electron_masses": {"300 K": [0.62, 0.62, 0.63, 0.9], "600 K": [0.64, 0.64, 0.66, 0.95], "900 K": [0.68, 0.68, 0.71, 1.0]}, "seebeck_mass_in_electron_masses": {"300 K": [0.75, 0.74, 0.71, 0.6], "600 K": [0.72, 0.72, 0.7, 0.58], "900 K": [0.7, 0.7, 0.69, 0.57]}, "highest_power_factor_over_relaxation_time_1e10_W_per_m_K2_s": {"300 K": 4.2, "600 K": 11, "900 K": 17}, "doping_at_that_power_factor_per_cm3": {"300 K": 5e+19, "600 K": 1e+20, "900 K": 2e+20}, "seebeck_coefficient_at_that_power_factor_microvolt_per_K": {"300 K": 139, "600 K": 149, "900 K": 157}, "gap_of_these_bands_eV": 0.9}, "ground_state": {"method": "r²SCAN+rVV10", "program": "dft", "energy_above_hull_meV_per_atom": 54, "magnetic_order": "none"}, "notes_on_the_results": {"notes": ["The undoped crystal's own electrons and holes change the coefficient by 10 μV/K or more up to 10¹⁸ per cm³ at 900 K, and the second set's often at heavier doping and lower temperature too. Those values hang on the gap, and on giving electrons and holes the same relaxation time. r²SCAN usually makes a gap too narrow. HSE06 gives these bands a gap of 1.28 eV.", "The bands have a gap of 0.90 eV, against a gap of 0.95 eV without spin–orbit coupling.", "Within 0.3 eV of their top, the valence bands have maxima at the zone-boundary point k = (0, 0, 1) (one valley). Here k is in the reciprocal axes of the conventional cell. Valleys with a barrier of under 15 meV between them count as one.", "The undoped values hang on the gap, and the coefficient above all on the assumption that electrons and holes have the same relaxation time. At 600 K they hold only for a perfect crystal, since a real one's defects can outnumber so few carriers. At 300 K the gap is too wide for the sums to give them.", "The remaining notes are on the crystal's structure and ground state.", "At its size, the gap in r²SCAN+rVV10 is typically 20 to 40% too narrow, by our tests, and can be under half the real one."]}, "run_times": {"this_property": ["r²SCAN single point, 2 runs (8 atoms): 11 s (45 k-points) and 18 s (192 k-points) on 4 vCPUs (AMD EPYC).", "r²SCAN single point with band energies, 2 runs (8 atoms, 108 k-points): 18 s (bands at 8 k-points) and 38 s (bands at 95 k-points) on 4 vCPUs (AMD EPYC).", "r²SCAN+SOC single point with band energies, 3 runs (8 atoms, 96 k-points): from 23 s (bands at 84 k-points) to 56 s (bands at 73 k-points) on 16 vCPUs, summing to 1.9 min.", "BoltzTraP2, band interpolation and Boltzmann transport (8 atoms, 8 bands, 163 irreducible k-points): 5 s on 4 vCPUs (AMD EPYC).", "BoltzTraP2, band interpolation and search for valleys (8 atoms, 8 bands, 163 irreducible k-points): 3 s on 4 vCPUs (AMD EPYC).", "Together these used 36 vCPU-minutes."]}}